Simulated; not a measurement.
{"formula": "Ag5Cu3F12", "space_group": "P-62m", "property": "electric field gradients and quadrupole couplings", "method": {"name": "r²SCAN+U (U = 3 eV on Cu)", "program": "dft", "known_error": "In our tests on 74 crystals, none a known magnet or with a U, 83 quadrupole couplings lay typically 10% from the measured ones, but small ones can be far off, and in four salts with nearly degenerate d orbitals Fe's Mössbauer splittings were mostly 1.6 to 3 times too large."}, "notes": ["The gradients are for atoms at rest. Vzz is the tensor's principal value of largest size. A coupling is the size of eQVzz/h, for the isotope's tabulated quadrupole moment Q (Stone, IAEA, INDC(NDS)-0833, 2021). A site's number counts its element's sites in the structure's order.", "The gradients are those of the magnetic state, whose order, uneven filling of the orbitals or slight distortion can give a site a gradient or an asymmetry that the structure's symmetry forbids. Where it makes a site's atoms differ, the largest is given. An NQR line leaves out the hyperfine field of that order, which would split it.", "The remaining notes are on the crystal's structure and ground state.", "r²SCAN+U can choose the wrong magnetic order, or give one to a crystal that really has none."], "caution": "The crystal's structure or ground state is in some doubt; see the notes after the results.", "structure": {"cell": {"a": 9.577, "c": 3.255}, "sites": [["Ag", "2c", "1/3", "2/3", 0], ["Ag", "3f", 0.2682, 0, 0], ["Cu", "3g", 0.655, 0, 0.5], ["F", "3f", 0.5223, 0, 0], ["F", "3f", 0.8076, 0, 0], ["F", "6k", 0.226, 0.782, 0.5]], "relaxed_in": "r²SCAN+U (U = 3 eV on Cu)", "starting_structure": "a calculated one from the Alexandria database"}, "values": {"sites": {"Ag1": {"Vzz_1e21_V_per_m2": 0.48, "asymmetry": 0.0}, "Ag2": {"Vzz_1e21_V_per_m2": 0.92, "asymmetry": 0.03}, "Cu": {"Vzz_1e21_V_per_m2": 25.9, "asymmetry": 0.22, "Vzz_axis": "at right angles to c (towards a neighbouring F)", "isotope": "63Cu", "quadrupole_coupling_size_MHz": 138, "highest_NQR_line_MHz": 69.5}, "F1": {"Vzz_1e21_V_per_m2": -4.58, "asymmetry": 0.12}, "F2": {"Vzz_1e21_V_per_m2": 6.14, "asymmetry": 0.38}, "F3": {"Vzz_1e21_V_per_m2": 5.28, "asymmetry": 0.35}}}, "ground_state": {"method": "r²SCAN+U", "program": "dft", "energy_above_hull_meV_per_atom": 13, "magnetic_order": "ferromagnetic", "kind_of_order_is_decided_in_this_method": false}, "notes_on_the_results": {"notes": ["By Löwdin's projections, Cu's d orbitals hold 9.16 electrons, and dxy + dx²−y² − (dxz + dyz)/2 − dz² is +0.79, with z along the axis of Vzz. These counts move charge from anions to cations, so they compare only between sites with like neighbours, and to about 0.03 electron. A positive imbalance makes Vzz more positive, but uneven p orbitals, which aren't counted, often outweigh it.", "At Ag1, Ag2, F1, F2 and F3, a coarser mesh of k-points may change the gradient by up to a quarter, or by 0.04 × 10²¹ V/m² where it is small.", "The remaining notes are on the crystal's structure and ground state.", "The magnetic order is undecided, since the lowest states are too close to rank with confidence.", "The electrons with a U may settle in several states, and this is the lowest that a search found in this cell.", "The crystal comes out as a metal with its U, which suits insulators: a U favours moments, and an order of charges or orbitals that would open a gap can be missed."]}, "run_times": {"this_property": ["r²SCAN+U single point with electric field gradients, 2 runs (20 atoms, spin-polarised): 76 s (405 k-points) and 2.5 min (980 k-points) on 16 vCPUs (AMD EPYC).", "r²SCAN+U single point (20 atoms, 540 k-points, spin-polarised): 93 s on 16 vCPUs (AMD EPYC).", "Together these used 85 vCPU-minutes."]}}